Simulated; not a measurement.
{"formula": "PtSe", "space_group": "P4_2/m", "property": "large polarons", "method": {"name": "r²SCAN, by Fröhlich's model and Feynman's solution of it, from the band masses, the Born charges and the vibrations at Γ", "program": "dft", "known_error": "In our tests on six simple semiconductors and halides, the electrons' coupling lay within 20% of the value that follows from measurements in five (listed by Devreese, arXiv:cond-mat/0004497) and was half of it in CuCl (whose measured phonon we took from memory), and holes, edges of d or f bands and compounds of Pb, Bi or Po weren't tested."}, "notes": ["Spin–orbit coupling is left out. Where an edge is made of the levels of Pt or Se, other than s levels, it can change that carrier's mass severalfold, and the other values change with the mass.", "Masses are in electron masses, at the polar phonons' energy from each band edge, and α is the Fröhlich coupling. The model leaves out short-range forces, which can trap a carrier whatever its α."], "caution": "Some of these results are doubtful; see the notes after them.", "values": {"electron_frohlich_coupling": 0.106, "electron_polaron_binding_meV": 1.6, "electron_polaron_mass_m_e": 0.5, "hole_frohlich_coupling": 0.128, "hole_polaron_binding_meV": 2.0, "hole_polaron_mass_m_e": 0.71, "mean_longitudinal_polar_phonon_meV": 15}, "structure": {"cell": {"a": 6.761, "c": 6.948}, "sites": [["Pt", "2c", 0, 0.5, 0], ["Pt", "2e", 0, 0, 0.25], ["Pt", "4j", 0.4707, 0.2573, 0], ["Se", "8k", 0.194, 0.3072, 0.2274]], "relaxed_in": "r²SCAN", "starting_structure": "a calculated one from the Open Quantum Materials Database"}, "ground_state": {"method": "r²SCAN", "program": "dft", "energy_above_hull_meV_per_atom": 17, "magnetic_order": "none"}, "notes_on_the_results": {"notes": ["ε∞ is 18.28 and ε₀ is 20.1, and 1/ε∞ − 1/ε₀, as a mean over directions, is 0.00498. The longitudinal polar modes that screen most lie between 12 and 32 meV.", "Electrons, at Γ: the conductivity mass is 0.49, and α uses ⟨√m⟩² = 0.50. Summed over the polar modes, α is 0.11, and with a mean phonon of 15 meV the length √(ħ/2mω) is 22.1 Å. The polaron is bound by 1.6 meV, and its mass is 0.50.", "Holes, at Z: the conductivity mass is 0.70, and α uses ⟨√m⟩² = 0.73, over 2 bands. Summed over the polar modes, α is 0.13, and with a mean phonon of 15 meV the length √(ħ/2mω) is 18.3 Å. The polaron is bound by 2.0 meV, and its mass is 0.71. By direction and band, the masses run from about 0.34 to 1.3 or more, so one mass stands for them only roughly. Another valley at X, 0.08 eV further from the gap, is left out.", "With so narrow a calculated gap, ε∞ and a light band's mass can be far off, and the polarons' values with them.", "The remaining notes are on the crystal's structure and ground state.", "The ground state's band edges weren't searched for again with spin–orbit coupling, so its gap with that may be too wide.", "In r²SCAN, a gap as narrow as this crystal's is often half the real one, or less."]}, "run_times": {"this_property": ["r²SCAN DFPT Γ-point phonons, permittivity and Born charges with their ground state (16 atoms, 128 k-points, 432-point k-mesh for the density and further k-points of its own for the field's response): 7.8 min on 16 vCPUs (Intel Xeon).", "r²SCAN single point with band energies, 2 runs (16 atoms, 96 k-points, bands at 49 k-points): 11 to 16 s each on 16 vCPUs.", "r²SCAN single point with band energies, 3 runs (16 atoms, 96 k-points, bands at 5 k-points): 26 to 40 s each on 4 vCPUs (Intel Xeon), summing to 1.7 min.", "Together these used 2.3 vCPU-hours."]}}